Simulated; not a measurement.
{"formula": "Sr3Pd3Au", "space_group": "C2/m", "property": "Mössbauer parameters", "of": {"nucleus": "197Au"}, "method": {"name": "r²SCAN", "program": "dft", "known_error": "Those of linear gold(I) were 11 to 38% too small, and those of square-planar gold(III) up to 1.9 mm/s off, most of all where the measured one is near zero."}, "notes": ["Spin–orbit coupling is left out, which can move the gradients at and beside Au. In our tests it moved some heavy elements' by next to nothing, and Bi's in Bi₂Se₃ by over half.", "The line was fitted to shifts from −1.47 to +2.45 mm/s, so one outside that range may be further off."], "values": {"sites": {"Au": {"isomer_shift_mm_per_s": null, "quadrupole_splitting_mm_per_s": 2.86, "Vzz_1e21_V_per_m2": 26.7, "asymmetry": 0.21, "Vzz_axis": "at 88° to its shortest bond (to Pd)"}}}, "structure": {"cell": {"a": 11.309, "b": 4.428, "c": 15.817, "beta": 111.6}, "sites": [["Sr", "4i", 0.0667, 0, 0.399], ["Sr", "4i", 0.1006, 0, 0.9245], ["Sr", "4i", 0.2556, 0, 0.2254], ["Pd", "4i", 0.3835, 0, 0.4419], ["Pd", "4i", 0.3909, 0, 0.9248], ["Pd", "4i", 0.4609, 0, 0.7766], ["Au", "4i", 0.2439, 0, 0.6267]], "relaxed_in": "r²SCAN", "starting_structure": "a calculated one from the Alexandria database"}, "ground_state": {"method": "r²SCAN", "program": "dft", "energy_above_hull_meV_per_atom": 76, "magnetic_order": "none"}, "notes_on_the_results": {"notes": ["The parameters are for atoms at rest. Velocities are for the γ ray of 77.3 keV. The splitting has the sign of eQVzz, for the ground level's tabulated quadrupole moment Q of +547 mb (Stone, IAEA, INDC(NDS)-0833, 2021).", "At Au the isomer shift comes out as +5.87 mm/s.", "By Löwdin's projections in the DFT code, Au's d orbitals hold 9.70 electrons, and dxy + dx²−y² − (dxz + dyz)/2 − dz² is −0.02, with z along the axis of Vzz. These counts move charge from anions to cations, so they compare only between sites with like neighbours, and to about 0.03 electron. A positive imbalance makes Vzz more positive, but uneven p orbitals, which aren't counted, often outweigh it.", "The isomer shift is against a source in Pt, from the density at the nucleus by a straight line that is fitted to the measured shifts of 12 sites. It misses those by nearly a fifth of their range, so the shift isn't given as a value."]}, "run_times": {"this_property": ["r²SCAN single point with electric field gradients (14 atoms, 576 k-points): 85 s on 16 vCPUs (Intel Xeon).", "r²SCAN single point with electric field gradients on a coarser k-mesh as a check (14 atoms, 288 k-points): 2.4 min on 4 vCPUs (Intel Xeon).", "r²SCAN single point (14 atoms, 288 k-points): 51 s on 16 vCPUs (Intel Xeon).", "Together these used 46 vCPU-minutes."]}}